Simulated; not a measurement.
{"material": "amorphous SrTiO₃", "defect": "O vacancy", "method": "These results are calculated by density functional theory, in the hybrid HSE06 unless a key names another functional. The film is modelled by 6 periodic cells, with no surface, which were chosen from 8 for a low energy and a wide gap. First the learned potential PET-MAD-S 1.6 quenched them from the melt at about 60 K/ps, with springs to keep hot anions from pairing. r²SCAN then aged each by keeping whichever of over 100 local disturbances lowered it, and r²SCAN+rVV10 relaxed it to zero stress. Plain r²SCAN then relaxed its atoms once more. Each site is a random O atom of a cell. The film only relaxes about the defect, and isn't melted or annealed with it. The search can move the defect by a bond or more, and to another place at each charge. Our plane-wave PAW DFT code relaxed each charge at fixed volume and spin, first in r²SCAN (500 eV) from distorted starts and from the neighbouring charges' structures, and then in HSE06 (450 eV) from the best of those, at Γ. Spin–orbit coupling and zero-point motion are left out. Charged cells have Kumagai and Oba's correction, and vertical levels that of Gake et al., both in our own code, with the film's dielectric constants from perturbation theory in r²SCAN, at Γ in one to three of its cells. A carrier that is trapped away from the defect gets a point charge of its own, even in a neutral cell. Where such a neutral has one pair and no spin, the defect's point charge is shifted by the dipole of the ions' moves. With a distant carrier the correction is rough, and can be off by more than the error stated below.", "known_error": "In our tests, mostly on vacancies, H and main-group guests in oxides and nitrides, a site's thermodynamic level in HSE06 moved by 0.05 eV in VASP at the same structures (root mean square), by 0.2 in a cell four times as large, and by 0.2 with 60% more starts, which moved a mean of six sites by 0.1. Most hardly moved, and a few by 1 eV or more. Those starts moved HSE06's vertical levels by 0.4 eV, and formation energies in both HSE06 and r²SCAN by 0.2, apart from two sites in Si₃N₄. Where we compared them, HSE06's gaps of such cells lay from about 1.5 eV under measured ones (SiO₂ and AlN) to about 1 over (Nb₂O₅), so whether a level near an edge is in a real film's gap isn't settled.", "check_against_measurements": "In HSE06, eleven vertical levels in amorphous oxides were 0.9 eV from measured absorption, photoemission and detrapping energies (root mean square), which misses our bar of 0.6, though an absorption also has the attraction that these leave out. The error in a change was 1.2 eV, against 2.1 for predicting none. HSE06's thermodynamic levels in two silicate glasses failed against redox potentials in melts: under 80% of pairs were in order, and changes were worse than predicting none. A melt compensates each charge and these cells don't, and the errors follow the defect's charge, by about 1 eV for each unit.", "definitions": "A level is the Fermi level at which two relaxed charges are equal in energy, whatever barrier lies between them. A vertical level keeps the atoms of its first charge, and has no attraction between electron and hole. Each method's edges are its own highest filled and lowest empty levels of the same cell with nothing added. They can be tail states, and they and the film's own traps can lie on the miscoordinated atoms that a fast quench leaves. U is the level at which a charge gains an electron less that at which it loses one. It is given only at sites where every carrier is on or beside the defect, so its mean needn't be the difference of the mean levels. A carrier counts as spread if under about half of it lies in a sphere of 15 atoms' volume. So small a cell can't hold a shallow, hydrogen-like state. A state with no unpaired electron is spin-restricted. Each method has its own state of each charge, which is the lowest that it found before any correction, except that one with a spread carrier has to be 0.7 eV lower to count, and one with a carrier trapped elsewhere 0.5 eV. Charges that weren't tried can be lower, as the film itself can trap further carriers. A bond is any contact within 0.45 Å of the covalent radii's sum that no third atom bridges at over 80°. But two cations, or two anions, that have two N or O neighbours in common count as bonded only if they share a filled orbital near the gap. Formation energies have the Fermi level at the method's own valence edge, and exchange atoms with O₂ molecules. They leave out what the glass itself gained, where undoing the defect shows a gain. That as first relaxed is of the vacancy where it was made, with no search.", "charges_tried": ["+2", "+1", "0", "−1", "−2"], "sites": 6, "levels": [{"charges": "+2/+1", "above_valence_edge_in_hse06_ev": {"mean": 3.71, "standard_deviation": 0.22, "sites": 6}, "below_conduction_edge_in_hse06_ev": {"mean": 1.1, "standard_deviation": 0.14, "sites": 6}, "above_valence_edge_by_site_in_hse06_ev": [3.63, 3.76, 3.58, 3.62, 4.12, 3.54], "above_valence_edge_in_r2scan_ev": {"mean": 3.01, "standard_deviation": 0.18, "sites": 6}}, {"charges": "+1/0", "above_valence_edge_in_hse06_ev": null, "below_conduction_edge_in_hse06_ev": null, "above_valence_edge_by_site_in_hse06_ev": [3.99, 3.61, null, 4.08, null, 3.8], "above_valence_edge_where_all_carriers_are_on_or_beside_the_defect_in_hse06_ev": null, "above_valence_edge_in_r2scan_ev": null, "notes_on_hse06": ["At 2 of the 6 sites a carrier lies mainly on the film's atoms beyond the defect's first neighbours at charge 0, in a trap that the film has anyway or that the defect made, or the defect has moved.", "At 2 of the 6 sites there is no value, as our model of point charges can't reliably place the carriers of charge 0."]}, {"charges": "0/−1", "above_valence_edge_in_hse06_ev": null, "below_conduction_edge_in_hse06_ev": null, "above_valence_edge_by_site_in_hse06_ev": [4.18, 4.23, null, 4.34, null, 4.12], "above_valence_edge_where_all_carriers_are_on_or_beside_the_defect_in_hse06_ev": null, "above_valence_edge_in_r2scan_ev": null, "notes_on_hse06": ["At 2 of the 6 sites a carrier lies mainly on the film's atoms beyond the defect's first neighbours at charge 0 and −1, in a trap that the film has anyway or that the defect made, or the defect has moved.", "At 1 of the 6 sites there is no value, as our model of point charges can't reliably place the carriers of charge 0.", "At 1 of the 6 sites there is no value, as our model of point charges can't reliably place the carriers of charge 0 and −1."]}, {"charges": "−1/−2", "above_valence_edge_in_hse06_ev": null, "below_conduction_edge_in_hse06_ev": null, "above_valence_edge_by_site_in_hse06_ev": [4.21, null, 4.19, 3.94, null, null], "above_valence_edge_in_r2scan_ev": null, "notes_on_hse06": ["At 2 of the 6 sites a carrier lies mainly on the film's atoms beyond the defect's first neighbours at charge −1 and −2, in a trap that the film has anyway or that the defect made, or the defect has moved.", "At 2 of the 6 sites there is no value, as our model of point charges can't reliably place the carriers of charge −2.", "At 1 of the 6 sites a carrier lies mainly on the film's atoms beyond the defect's first neighbours at charge −2, in a trap that the film has anyway or that the defect made, or the defect has moved.", "At 1 of the 6 sites there is no value, as our model of point charges can't reliably place the carriers of charge −1."]}, {"charges": "+2/0", "above_valence_edge_in_hse06_ev": null, "below_conduction_edge_in_hse06_ev": null, "above_valence_edge_by_site_in_hse06_ev": [3.81, 3.68, null, 3.85, null, 3.67], "above_valence_edge_where_all_carriers_are_on_or_beside_the_defect_in_hse06_ev": null, "above_valence_edge_in_r2scan_ev": null, "notes_on_hse06": ["At 2 of the 6 sites a carrier lies mainly on the film's atoms beyond the defect's first neighbours at charge 0, in a trap that the film has anyway or that the defect made, or the defect has moved.", "At 2 of the 6 sites there is no value, as our model of point charges can't reliably place the carriers of charge 0."]}, {"charges": "+1/−1", "above_valence_edge_in_hse06_ev": null, "below_conduction_edge_in_hse06_ev": null, "above_valence_edge_by_site_in_hse06_ev": [4.09, 3.92, 3.83, 4.21, null, 3.96], "above_valence_edge_where_all_carriers_are_on_or_beside_the_defect_in_hse06_ev": null, "above_valence_edge_in_r2scan_ev": null, "notes_on_hse06": ["At 3 of the 6 sites a carrier lies mainly on the film's atoms beyond the defect's first neighbours at charge −1, in a trap that the film has anyway or that the defect made, or the defect has moved.", "At 1 of the 6 sites there is no value, as our model of point charges can't reliably place the carriers of charge −1."]}, {"charges": "0/−2", "above_valence_edge_in_hse06_ev": null, "below_conduction_edge_in_hse06_ev": null, "above_valence_edge_by_site_in_hse06_ev": [4.2, null, null, 4.14, null, null], "above_valence_edge_in_r2scan_ev": null, "notes_on_hse06": ["At 2 of the 6 sites there is no value, as our model of point charges can't reliably place the carriers of charge −2.", "At 2 of the 6 sites there is no value, as our model of point charges can't reliably place the carriers of charge 0.", "At 1 of the 6 sites a carrier lies mainly on the film's atoms beyond the defect's first neighbours at charge 0 and −2, in a trap that the film has anyway or that the defect made, or the defect has moved.", "At 1 of the 6 sites a carrier lies mainly on the film's atoms beyond the defect's first neighbours at charge −2, in a trap that the film has anyway or that the defect made, or the defect has moved."]}, {"charges": "+2/−1", "above_valence_edge_in_hse06_ev": null, "below_conduction_edge_in_hse06_ev": null, "above_valence_edge_by_site_in_hse06_ev": [3.93, 3.87, 3.75, 4.01, null, 3.82], "above_valence_edge_where_all_carriers_are_on_or_beside_the_defect_in_hse06_ev": null, "above_valence_edge_in_r2scan_ev": null, "notes_on_hse06": ["At 3 of the 6 sites a carrier lies mainly on the film's atoms beyond the defect's first neighbours at charge −1, in a trap that the film has anyway or that the defect made, or the defect has moved.", "At 1 of the 6 sites there is no value, as our model of point charges can't reliably place the carriers of charge −1."]}], "vertical_levels": [{"from_charge": "+1", "to_charge": "+2", "above_valence_edge_in_hse06_ev": {"mean": 2.34, "standard_deviation": 0.17, "sites": 6}, "below_conduction_edge_in_hse06_ev": {"mean": 2.47, "standard_deviation": 0.16, "sites": 6}, "above_valence_edge_by_site_in_hse06_ev": [2.39, 2.37, 2.34, 2.09, 2.61, 2.23]}, {"from_charge": "0", "to_charge": "+1", "above_valence_edge_in_hse06_ev": null, "below_conduction_edge_in_hse06_ev": null, "above_valence_edge_by_site_in_hse06_ev": [null, 2.58, null, 2.81, null, null], "notes_on_hse06": ["At 4 of the 6 sites there is no value, as a carrier lay away from the defect, the orbital nearest the gap wasn't the defect's, the changed state wasn't found on it, a calculation failed, or a relaxed state is in doubt. Any mean leaves such sites out."]}, {"from_charge": "−1", "to_charge": "0", "above_valence_edge_in_hse06_ev": {"mean": 3.19, "standard_deviation": 0.09, "sites": 2}, "below_conduction_edge_in_hse06_ev": {"mean": 1.71, "standard_deviation": 0.23, "sites": 2}, "above_valence_edge_by_site_in_hse06_ev": [null, 3.13, null, 3.25, null, null], "notes_on_hse06": ["At 4 of the 6 sites there is no value, as a carrier lay away from the defect, the orbital nearest the gap wasn't the defect's, the changed state wasn't found on it, a calculation failed, or a relaxed state is in doubt. Any mean leaves such sites out."]}], "u_by_charge_in_hse06_ev": {"+1": null, "0": null}, "neutral_formation_energy_as_first_relaxed_in_hse06_ev": {"mean": 5.84, "standard_deviation": 0.35, "sites": 6}, "neutral_formation_energy_as_first_relaxed_in_r2scan_ev": {"mean": 6.06, "standard_deviation": 0.35, "sites": 6}, "states_in_hse06": [{"charge": "+2", "sites_where_it_is_the_lowest_of_the_charges_tried_somewhere_in_the_gap": 2, "sites_where_the_lowest_charge_is_unknown_as_one_has_no_energy": 4, "sites_by_unpaired_electrons": {"0": 6}, "formation_energy_in_hse06_ev": {"mean": -2.55, "standard_deviation": 0.37, "sites": 6}, "formation_energy_in_r2scan_ev": {"mean": -0.74, "standard_deviation": 0.38, "sites": 6}}, {"charge": "+1", "sites_by_where_its_carriers_lie": {"on or beside the defect": 6}, "sites_where_it_is_the_lowest_of_the_charges_tried_somewhere_in_the_gap": 2, "sites_where_the_lowest_charge_is_unknown_as_one_has_no_energy": 4, "sites_by_unpaired_electrons": {"1": 6}, "sites_by_element_with_most_spin": {"Ti": 6}, "formation_energy_in_hse06_ev": {"mean": 1.15, "standard_deviation": 0.49, "sites": 6}, "formation_energy_in_r2scan_ev": {"mean": 2.26, "standard_deviation": 0.38, "sites": 6}}, {"charge": "0", "sites_by_where_its_carriers_lie": {"some trapped elsewhere in the film": 2, "on or beside the defect": 2, "bound, but perhaps away from the defect": 2}, "sites_where_it_is_the_lowest_of_the_charges_tried_somewhere_in_the_gap": 2, "sites_where_the_lowest_charge_is_unknown_as_one_has_no_energy": 4, "sites_by_unpaired_electrons": {"2": 4, "0": 2}, "sites_by_element_with_most_spin": {"Ti": 4}, "formation_energy_in_hse06_ev": null, "formation_energy_in_r2scan_ev": null}, {"charge": "−1", "sites_by_where_its_carriers_lie": {"some trapped elsewhere in the film": 3, "on or beside the defect": 2, "bound, but perhaps away from the defect": 1}, "sites_where_it_is_the_lowest_of_the_charges_tried_somewhere_in_the_gap": 1, "sites_where_the_lowest_charge_is_unknown_as_one_has_no_energy": 4, "sites_by_unpaired_electrons": {"1": 6}, "sites_by_element_with_most_spin": {"Ti": 6}, "formation_energy_in_hse06_ev": null, "formation_energy_in_r2scan_ev": null}, {"charge": "−2", "sites_by_where_its_carriers_lie": {"some trapped elsewhere in the film": 5, "bound, but perhaps away from the defect": 1}, "sites_where_it_is_the_lowest_of_the_charges_tried_somewhere_in_the_gap": 2, "sites_where_the_lowest_charge_is_unknown_as_one_has_no_energy": 4, "sites_by_unpaired_electrons": {"2": 5, "4": 1}, "sites_by_element_with_most_spin": {"Ti": 6}, "formation_energy_in_hse06_ev": null, "formation_energy_in_r2scan_ev": null}], "film": {"cells": 6, "atoms_in_a_cell": {"O": 63, "Sr": 21, "Ti": 21}, "atoms_of_all_its_cells_by_number_of_bonds_in_r2scan": {"O": {"2": 2, "3": 56, "4": 251, "5": 65, "6": 4}, "Sr": {"4": 1, "5": 1, "6": 40, "7": 49, "8": 28, "9": 6, "11": 1}, "Ti": {"4": 16, "5": 76, "6": 34}}, "density_in_r2scan_rvv10_g_per_cm3": 4.22, "static_dielectric_constant_in_r2scan": 15.33, "electronic_dielectric_constant_in_r2scan": 3.77, "gap_in_hse06_ev": 4.81, "gap_in_r2scan_ev": 3.46, "cells_found_to_trap_one_hole_stably_with_nothing_added_in_hse06": "6 of 6", "level_of_that_hole_above_valence_edge_in_hse06_ev": {"mean": 0.97, "standard_deviation": 0.1, "sites": 6}, "cells_found_to_trap_one_electron_stably_with_nothing_added_in_hse06": "6 of 6", "level_of_that_electron_above_valence_edge_in_hse06_ev": {"mean": 4.03, "standard_deviation": 0.15, "sites": 6}}, "run_times": ["a batch of r²SCAN relaxations in our DFT code, 224 runs (104 to 105 atoms): 13 to 1,859 s each on 16 vCPUs (AMD EPYC, Intel Xeon).", "a batch of HSE06 relaxations in our DFT code, 50 runs (2 to 105 atoms): 22 to 1,812 s each on 16 vCPUs (AMD EPYC).", "a batch of HSE06 single points in our DFT code, 6 runs (104 atoms): 40 to 336 s each on 16 vCPUs (AMD EPYC).", "a further r²SCAN relaxation in our DFT code, 94 runs (104 atoms): 21 to 306 s each on 16 vCPUs (AMD EPYC, Intel Xeon).", "a further HSE06 relaxation in our DFT code, 32 runs (104 atoms): 47 to 2,256 s each on 16 vCPUs (AMD EPYC, Intel Xeon).", "a further HSE06 relaxation in our DFT code, 6 runs (104 atoms): 418 to 5,513 s each on 8 vCPUs (Intel Xeon).", "a further r²SCAN relaxation in our DFT code: 170 s on 8 vCPUs (Intel Xeon).", "a further HSE06 single point in our DFT code, 2 runs (104 atoms): 87 to 120 s each on 16 vCPUs (Intel Xeon)."]}